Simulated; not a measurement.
{"formula": "Sr7In3O2", "space_group": "Cmmm", "property": "surface energy and work function", "of": {"face": "(1 1 0)", "termination": "half a plane of Sr, with SrO at 0.51 Å, Sr at 1.01 Å and In at 1.46 Å beneath it as cut"}, "method": {"name": "r²SCAN on a slab", "program": "dft", "known_error": "In our r²SCAN tests on four faces of Fe and Ni, work functions were 0.25 to 1.0 eV too low, and Fe's mean surface energy matched measurement; other magnets' are untested."}, "notes": ["The slab was started in the crystal's magnetic order, and no other was tried at the face.", "The surface stress is rough: in our test on one face of a metal, it went from 0.8 to 1.9 N/m with the mesh and the thickness.", "The cut leaves half of one plane on each side, and a face that ends in a whole plane can have very different values.", "The cut breaks 14.6 Sr–In (3.64 to 3.72 Å), 4.4 Sr–O (2.55 to 2.63 Å) and 1.5 In–In (3.33 Å) bonds per nm², for the two new faces together.", "The slab is bare and stoichiometric. A learned potential (PET-OMat) chose its cut and starting positions, from which r²SCAN relaxed it. A reconstruction may have been missed, and no other thickness was tried."], "caution": "The crystal's structure or ground state is in some doubt; see the notes after the results.", "structure": {"cell": {"a": 5.106, "b": 25.475, "c": 5.268}, "sites": [["Sr", "2a", 0, 0, 0], ["Sr", "4i", 0, 0.2015, 0], ["Sr", "4i", 0, 0.3997, 0], ["Sr", "4j", 0, 0.102, 0.5], ["In", "2c", 0.5, 0, 0.5], ["In", "4j", 0, 0.2919, 0.5], ["O", "4i", 0, 0.103, 0]], "relaxed_in": "r²SCAN", "starting_structure": "a calculated one from the Alexandria database", "slab": {"atoms": 72, "thickness_A": 15.0, "surface_cell": {"a": 10.54, "b": 12.99, "gamma": 90.0}}}, "values": {"surface_energy_J_per_m2": 0.65, "work_function_eV": 2.41, "tensile_surface_stress_averaged_over_directions_N_per_m": 0.8, "outer_atoms_move_out_from_slab_middle_A": {"Sr": -0.1}}, "ground_state": {"method": "r²SCAN", "program": "dft", "energy_above_hull_meV_per_atom": 4, "magnetic_order": "ferromagnetic", "kind_of_order_is_decided_in_this_method": false}, "notes_on_the_results": {"notes": ["Another cut of this face gives 0.66 J/m², as the mean of its two sides.", "The remaining notes are on the crystal's structure and ground state.", "The magnetic order is undecided, since no order with opposed spins was tried. DFT often gives a metal weak moments that the real one lacks, so this one's may not be real."]}, "run_times": {"this_property": ["The learned potential PET-OMat, first guess at the structure, which DFT may not use (12 atoms): 11 s on 4 vCPUs (Intel Xeon).", "The learned potential PET-OMat, screening and relaxations of candidate slabs, 3 runs (at most 96 atoms): from 25 s (1 face) to 5.4 min (15 faces) on 16 vCPUs, summing to 9.5 min.", "r²SCAN relaxation in a fixed cell (12 atoms, 56 k-points, spin-polarised, cell with vacuum, 5 steps): 2.5 min on 4 vCPUs (Intel Xeon 6975P-C).", "r²SCAN relaxation in a fixed cell, 2 runs (spin-polarised, cell with vacuum, 5 steps): 2.3 min (24 atoms, 24 k-points) and 5.0 min (36 atoms, 21 k-points) on 16 vCPUs (AMD EPYC).", "r²SCAN relaxation in a fixed cell (72 atoms, 12 k-points, spin-polarised, cell with vacuum, 6 steps): 22 s on one H100 GPU.", "r²SCAN single point (12 atoms, 121 k-points, spin-polarised, cell with vacuum): 2.3 min on 4 vCPUs (Intel Xeon 6975P-C).", "r²SCAN single point, 8 runs (spin-polarised): from 70 s (12 atoms, 715 k-points) to 5.6 min (36 atoms, 55 k-points, cell with vacuum) on 16 vCPUs (AMD EPYC), summing to 17 min.", "r²SCAN single point (72 atoms, 30 k-points, spin-polarised, cell with vacuum): 23 s on one H100 GPU.", "r²SCAN single point (12 atoms, 726 k-points, spin-polarised): 3.1 min on 16 vCPUs (AMD EPYC).", "r²SCAN single point (12 atoms, 726 k-points, spin-polarised): 5 s on one H100 GPU.", "Together these used 10 vCPU-hours and 50 s of an H100.", "These runs were for 4 cuts of its faces together."]}}